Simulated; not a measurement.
{"material": "amorphous Al₅₂La₄₈ oxynitride with 41% N", "family": "amorphous high-κ oxides", "design": {"base": "Al", "second": "La", "second_percent": 48, "third": null, "third_percent": 0, "fourth": null, "fourth_percent": 0, "nitrogen": 41}, "nominal_atomic_percent": {"Al": 23.16, "La": 21.38, "N": 22.74, "O": 32.72}, "method": "One cell of this glass, which learned potentials quenched from the melt and DFT then relaxed. One cell's values scatter about the glass's. Springs kept the hot anions from pairing. So fast a quench leaves more disorder than a real glass has, and the composition may really crystallise or unmix. VASP then calculated the cells in r²SCAN+rVV10 at one k-point, without spin. A cell counts as relaxed if no force is over 0.15 eV/Å. A learned potential proposes how the ions follow a strain or a field, and directions in which it slides are pinned. That can leave one cell's modulus a fifth too high. The moduli are Voigt's averages, an upper bound. Neighbours are counted within 1.32 times the cation's usual distance to its three nearest anions, and their means are over the cations. The mean bond length averages each kind of bond's median. The formation energy is from the elements' crystals and molecules, whose runs had their own cutoff and k-meshes, with no correction. The electrons' responses are plain r²SCAN's. The spectrum is of independent electrons on a finer mesh, with the empty bands raised by HSE06's shift. Tauc's line is fitted where α is 30,000 to 200,000 per cm, and no gap is given where it ends well below the cells' lowest transitions. The index is at 633 nm, from ε∞ in a finite field, with that spectrum's dispersion.", "check_against_measurements": {"summary": "Against measurements on dense films and bulk glasses of oxides and oxynitrides, this method's mean error, and its root-mean-square error in a change, were: density 1% low and 5% (45 cases); Young's modulus 18% low and 21% (29 cases); index 1% high and 3% (34 cases); dielectric constant κ 3% low and 37% (76 cases); Tauc gap 13% low and 23% (31 cases, and 1 with no value). Over amorphous materials of all sorts, they were 1% high and 2% for 50 bond lengths, and 1% high and 13% for 53 coordination numbers. No formation energy or thermal conductivity was compared.", "properties": {"density": {"bar": "met", "least_change_taken_as_resolved": "12%"}, "Young's modulus": {"bar": "missed, with an error in a change of 21% (23% among films), against a bar of 11% and 64% for predicting no change", "least_change_taken_as_resolved": "26%"}, "refractive index": {"bar": "missed, with an error in a change of 4.1% among films, against a bar of 3.5% and 19% for predicting no change", "least_change_taken_as_resolved": "7%"}, "dielectric constant κ": {"bar": "missed, with an error in a change of 37% (45% among films), against a bar of 15% and 90% for predicting no change", "least_change_taken_as_resolved": "57%"}, "Tauc gap": {"bar": "missed, with an error in a change of 23%, against a bar of 9% and 39% for predicting no change", "least_change_taken_as_resolved": "26%"}, "mean bond length": {"bar": "missed, with an error in a change of 2.7% among films, against a bar of 2% and 22% for predicting no change", "least_change_taken_as_resolved": "4%"}, "mean coordination number": {"bar": "missed, with an error in a change of 13% (15% among films), against a bar of 10% and 69% for predicting no change", "least_change_taken_as_resolved": "17%"}}}, "known_limit": "In the comparison with measurements, five of nine films with much La or Zr had a calculated κ of 1.6 to 1.8 times the measured one, though two of LaLuO₃ had a third too little. So a rise in κ that comes from adding either may not be real.", "atoms_in_the_cell": {"Al": 23, "La": 22, "N": 23, "O": 33}, "density_g_per_cm3": 5.149, "youngs_modulus_gpa": 120.821, "mean_coordination": 5.289, "mean_bond_length_angstrom": 2.261, "formation_energy_ev_per_atom": -2.622, "static_dielectric_constant": 19.547, "refractive_index": 2.16, "tauc_gap_ev": 3.616, "bulk_modulus_gpa": 109.389, "shear_modulus_gpa": 45.907, "electronic_dielectric_constant": 4.456, "hse06_gap_between_levels_at_gamma_ev": 3.545, "failures": [], "structure_from_the_learned_potential": {"cubic_cell_side_angstrom": 11.344, "positions_angstrom": {"Al": [[7.583, 1.516, 11.019], [1.57, 5.644, 9.743], [10.419, 5.172, 4.025], [3.411, 8.664, 5.941], [3.777, 11.192, 4.136], [10.29, 7.664, 9.483], [3.184, 3.052, 8.581], [0.064, 2.867, 2.134], [2.89, 3.195, 0.018], [5.809, 6.963, 1.852], [5.956, 1.743, 5.0], [5.805, 9.085, 3.961], [1.556, 7.528, 7.882], [4.361, 0.673, 10.324], [5.688, 10.555, 6.421], [4.887, 3.924, 6.827], [8.074, 11.079, 5.499], [8.424, 1.674, 2.861], [2.28, 1.302, 1.437], [4.394, 6.18, 4.522], [3.196, 5.712, 7.018], [7.69, 7.633, 10.921], [1.434, 6.669, 4.625]], "La": [[5.757, 5.212, 10.061], [0.272, 10.827, 3.82], [9.907, 11.108, 0.791], [7.7, 10.261, 9.181], [11.044, 7.761, 1.217], [7.554, 2.732, 8.314], [2.733, 5.657, 1.661], [6.132, 10.328, 1.087], [4.177, 8.367, 9.63], [9.643, 5.581, 7.215], [1.52, 10.498, 10.306], [8.83, 4.69, 0.818], [8.898, 8.265, 4.205], [11.093, 2.413, 9.757], [6.563, 7.398, 7.116], [10.735, 10.138, 7.643], [10.287, 2.236, 5.376], [7.136, 4.598, 4.535], [5.587, 2.833, 1.636], [2.397, 3.022, 4.405], [2.539, 0.206, 7.09], [3.014, 9.068, 2.154]], "N": [[4.978, 5.658, 6.177], [7.193, 3.32, 10.799], [4.301, 7.516, 0.995], [4.677, 0.549, 5.576], [1.577, 9.354, 8.017], [8.961, 0.789, 9.994], [7.602, 0.862, 1.406], [0.17, 6.507, 8.688], [3.824, 1.595, 0.466], [10.324, 1.34, 2.802], [1.989, 3.779, 9.85], [2.299, 7.165, 6.172], [3.42, 1.237, 8.898], [7.746, 1.323, 4.577], [6.934, 9.579, 5.291], [3.015, 3.788, 6.833], [6.455, 7.819, 9.566], [9.847, 10.544, 5.461], [4.648, 9.26, 7.233], [4.9, 10.342, 3.018], [2.977, 6.443, 8.744], [0.189, 3.781, 3.78], [1.95, 3.119, 1.705]], "O": [[1.05, 9.693, 1.195], [2.649, 9.957, 4.916], [9.81, 3.208, 7.791], [10.824, 9.163, 10.287], [1.411, 7.452, 3.023], [5.075, 2.83, 3.871], [2.794, 5.497, 4.123], [6.266, 3.017, 6.249], [6.165, 0.492, 10.299], [1.062, 1.271, 5.432], [0.857, 0.925, 0.343], [9.201, 8.275, 8.18], [2.521, 0.561, 3.035], [10.018, 9.419, 2.55], [4.239, 4.362, 0.354], [7.165, 0.065, 7.155], [4.484, 7.962, 4.54], [8.041, 9.304, 0.078], [9.31, 4.345, 5.188], [3.933, 10.324, 10.913], [9.642, 6.133, 2.731], [4.982, 3.621, 8.584], [7.504, 5.127, 8.165], [0.465, 0.571, 8.616], [9.313, 6.854, 10.751], [6.998, 6.367, 0.673], [7.879, 3.433, 2.605], [10.583, 3.34, 0.617], [11.082, 6.448, 5.083], [6.752, 8.203, 2.749], [5.402, 5.73, 3.103], [8.006, 6.609, 5.543], [1.268, 6.335, 0.037]]}}, "structure_relaxed_by_dft": {"cubic_cell_side_angstrom": 11.344, "positions_angstrom": {"Al": [[7.604, 1.505, 11.005], [1.568, 5.642, 9.733], [10.423, 5.178, 4.035], [3.416, 8.659, 5.932], [3.769, 11.197, 4.13], [10.29, 7.658, 9.49], [3.173, 3.052, 8.57], [0.076, 2.879, 2.139], [2.908, 3.186, 0.006], [5.814, 6.965, 1.857], [5.945, 1.744, 4.992], [5.81, 9.088, 3.959], [1.54, 7.538, 7.875], [4.366, 0.686, 10.3], [5.676, 10.568, 6.414], [4.882, 3.93, 6.828], [8.069, 11.103, 5.487], [8.44, 1.68, 2.857], [2.291, 1.305, 1.431], [4.409, 6.178, 4.52], [3.189, 5.721, 7.013], [7.697, 7.635, 10.929], [1.436, 6.652, 4.634]], "La": [[5.815, 5.187, 10.049], [0.263, 10.832, 3.808], [9.877, 11.067, 0.759], [7.656, 10.238, 9.16], [11.052, 7.74, 1.22], [7.542, 2.692, 8.289], [2.721, 5.614, 1.673], [6.112, 10.34, 1.07], [4.166, 8.297, 9.736], [9.64, 5.576, 7.222], [1.519, 10.493, 10.309], [8.832, 4.709, 0.838], [8.888, 8.268, 4.216], [11.113, 2.429, 9.762], [6.538, 7.42, 7.125], [10.686, 10.177, 7.677], [10.304, 2.221, 5.404], [7.138, 4.585, 4.549], [5.604, 2.826, 1.624], [2.421, 3.012, 4.429], [2.533, 0.18, 7.097], [2.996, 9.048, 2.207]], "N": [[4.977, 5.663, 6.184], [7.23, 3.318, 10.782], [4.301, 7.534, 1.002], [4.661, 0.556, 5.565], [1.531, 9.361, 8.029], [8.957, 0.74, 9.973], [7.611, 0.864, 1.396], [0.164, 6.504, 8.691], [3.837, 1.586, 0.456], [10.338, 1.362, 2.813], [1.997, 3.782, 9.847], [2.296, 7.176, 6.171], [3.409, 1.24, 8.881], [7.731, 1.336, 4.559], [6.934, 9.595, 5.294], [3.006, 3.804, 6.825], [6.447, 7.827, 9.581], [9.855, 10.613, 5.479], [4.639, 9.27, 7.219], [4.899, 10.341, 3.012], [2.959, 6.448, 8.727], [0.226, 3.812, 3.768], [1.959, 3.122, 1.687]], "O": [[1.08, 9.678, 1.199], [2.652, 9.945, 4.896], [9.803, 3.206, 7.794], [10.824, 9.135, 10.332], [1.389, 7.42, 3.025], [5.073, 2.832, 3.857], [2.808, 5.501, 4.13], [6.248, 3.014, 6.241], [6.171, 0.525, 10.285], [1.088, 1.273, 5.432], [0.863, 0.917, 0.341], [9.194, 8.279, 8.197], [2.516, 0.563, 3.031], [10.03, 9.406, 2.562], [4.251, 4.36, 0.35], [7.155, 0.102, 7.139], [4.495, 7.961, 4.542], [8.042, 9.302, 0.09], [9.319, 4.335, 5.18], [3.946, 10.33, 10.863], [9.63, 6.134, 2.751], [4.971, 3.616, 8.58], [7.486, 5.115, 8.136], [0.456, 0.599, 8.616], [9.306, 6.842, 10.75], [7.001, 6.375, 0.679], [7.887, 3.435, 2.602], [10.596, 3.366, 0.62], [11.083, 6.441, 5.11], [6.762, 8.203, 2.755], [5.419, 5.728, 3.106], [7.998, 6.611, 5.56], [1.291, 6.348, 0.032]]}}, "run_times": ["melt and quench on the learned potential PET-MAD-S 1.6 (with VASP's single points, to correct its pressure), 6 runs (99 to 101 atoms): 7,029 to 7,885 s each on 4 vCPUs (AMD EPYC).", "r²SCAN+rVV10 relaxation in VASP, 6 runs (99 to 101 atoms): 502 to 3,657 s each on 16 vCPUs (AMD EPYC).", "r²SCAN response to a field in VASP, 4 runs (101 atoms): 2,677 to 4,606 s each on 16 vCPUs (AMD EPYC).", "r²SCAN+rVV10 force constants in VASP, 4 runs (101 atoms): 706 to 1,269 s each on 16 vCPUs (AMD EPYC).", "r²SCAN+rVV10 elastic constants in VASP, 6 runs (99 to 101 atoms): 1,269 to 2,046 s each on 16 vCPUs (AMD EPYC, Intel Xeon).", "HSE06 levels in VASP, 4 runs (101 atoms): 412 to 685 s each on 16 vCPUs (AMD EPYC).", "r²SCAN optical spectrum in VASP, 4 runs (101 atoms): 1,125 to 1,228 s each on 16 vCPUs (AMD EPYC)."]}